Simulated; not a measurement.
{"formula": "Al2Te3", "space_group": "P2_1/c", "property": "electronic permittivity and Born charges", "method": {"name": "HSE06 perturbation theory, with the ions held, on the structure from r²SCAN+rVV10", "program": "dft", "known_error": "In our tests of HSE06 on 19 crystals without moments, the electronic permittivity was typically 2% from the measured one, and at worst 35% too low."}, "notes": ["Those differ slightly, which adds to the error of any difference between the runs, and can by itself fail a check.", "The indices and the reflectance, at normal incidence, hold well below the gap and above the vibrations, and the polarisability is by Clausius and Mossotti's relation. A single permittivity is a mean over directions, and the single index and the reflectance follow from the mean electronic permittivity. The principal indices are listed lowest first, and the birefringence is their spread.", "Tensors have x along a and y in the plane of a and b, and a Born tensor is that of the atom at its site's listed position, with a row for each direction of the field. An element's sites are numbered in the structure's order.", "The structure's stability wasn't tested in HSE06.", "The values leave out spin–orbit coupling.", "The remaining notes are on the crystal's structure and ground state.", "The gap in r²SCAN+rVV10 is typically 20 to 30% too narrow, by our tests.", "With spin–orbit coupling a gap in r²SCAN+rVV10 is usually too narrow, so it needn't be nearer the real one than the gap without."], "caution": "The crystal's structure or ground state is in some doubt; see the notes after the results.", "values": {"electronic_permittivity": 6.19, "refractive_index": 2.49, "principal_refractive_indices": [2.332, 2.528, 2.599], "birefringence": 0.267, "reflectance_below_the_gap": 0.182, "electronic_polarisability_Å3_per_formula_unit": 25.2, "electronic_permittivity_tensor": [[6.75, 0, -0.03], [0, 6.39, 0], [-0.03, 0, 5.44]], "born_charges_e": [{"site": "Al1", "mean": 2.01, "tensor": [[2.34, 0.32, -0.34], [-0.13, 2.3, -0.74], [-0.14, -0.27, 1.38]]}, {"site": "Al2", "mean": 2.05, "tensor": [[2.42, -0.19, 0.28], [0.18, 2.3, -0.91], [0.13, -0.4, 1.43]]}, {"site": "Al3", "mean": 2.04, "tensor": [[2.43, -0.14, 0.27], [0.18, 2.26, -0.85], [0.18, -0.36, 1.45]]}, {"site": "Al4", "mean": 2.03, "tensor": [[2.33, 0.34, -0.35], [-0.16, 2.41, -0.7], [-0.17, -0.27, 1.35]]}, {"site": "Te1", "mean": -1.17, "tensor": [[-1.49, 0.54, 0.11], [0.55, -1.09, 0.3], [0.04, 0.1, -0.92]]}, {"site": "Te2", "mean": -1.3, "tensor": [[-1.14, -0.2, -0.01], [-0.18, -1.54, -0.29], [0, -0.09, -1.23]]}, {"site": "Te3", "mean": -1.6, "tensor": [[-2.13, -0.14, -0.04], [0.11, -1.99, 0.03], [-0.05, -0.01, -0.68]]}, {"site": "Te4", "mean": -1.51, "tensor": [[-2.14, -0.13, -0.04], [0.11, -2.0, 0.02], [-0.07, 0.05, -0.39]]}, {"site": "Te5", "mean": -1.33, "tensor": [[-1.15, 0.2, 0.04], [0.2, -1.52, 0.23], [0.03, 0.09, -1.31]]}, {"site": "Te6", "mean": -1.23, "tensor": [[-1.49, 0.5, 0.09], [0.57, -1.13, 0.32], [0.05, 0.13, -1.07]]}]}, "structure": {"cell": {"a": 7.205, "b": 12.895, "c": 14.312, "beta": 89.93}, "sites": [["Al", "4e", 0.0695, 0.0698, 0.316], ["Al", "4e", 0.0811, 0.7487, 0.8108], ["Al", "4e", 0.4206, 0.0907, 0.6959], ["Al", "4e", 0.4299, 0.0926, 0.1762], ["Te", "4e", 0.0737, 0.076, 0.129], ["Te", "4e", 0.0805, 0.7415, 0.1329], ["Te", "4e", 0.0942, 0.0926, 0.6061], ["Te", "4e", 0.4101, 0.7419, 0.8973], ["Te", "4e", 0.4162, 0.0784, 0.874], ["Te", "4e", 0.4257, 0.0854, 0.363]], "relaxed_in": "r²SCAN+rVV10", "starting_structure": "a calculated one from the Materials Project"}, "ground_state": {"method": "r²SCAN+rVV10", "program": "dft", "energy_above_hull_meV_per_atom": 0, "magnetic_order": "none"}, "notes_on_the_results": {"notes": ["The field's first k-mesh was too coarse, so HSE06's response is from a finer one.", "Light that passes straight through the layers has indices of 2.528 and 2.599, which differ by 0.071.", "The remaining notes are on the crystal's structure and ground state.", "The ground state's band edges weren't searched for again with spin–orbit coupling, so its gap with that may be too wide."]}, "run_times": {"this_property": ["HSE06 single point (40 atoms, 4 k-points): 56 s on 16 vCPUs (Intel Xeon).", "HSE06 DFPT permittivity and Born charges with their ground state (40 atoms, 4 k-points): 45 min on 32 vCPUs (Intel Xeon).", "r²SCAN DFPT permittivity and Born charges with their ground state (40 atoms, 4 k-points): 5.3 min on 16 vCPUs (Intel Xeon).", "r²SCAN DFPT permittivity and Born charges with their ground state (40 atoms, 16 k-points, further k-points of its own for the field's response): 3.7 min on 16 vCPUs (AMD EPYC).", "HSE06 DFPT permittivity and Born charges with their ground state (40 atoms, 16 k-points, further k-points of its own for the field's response): 17 min on 32 vCPUs (Intel Xeon).", "Together these used 36 vCPU-hours."]}}